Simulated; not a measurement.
{"material": "amorphous SiO₂/largely crystalline HfO₂ with an oxide layer of 75% Ca and 25% Sn", "family": "dipole layers between amorphous silica and largely crystalline hafnia", "design": {"dopant": "Sn", "codopant": "Ca", "share": 75}, "added_cations_1e14_per_cm2": {"Ca": 5.44, "Sn": 1.81}, "method": "Learned potentials made this structure. NEP89 quenched the two films, and PET-MAD relaxed them, and then, with every mass set to 25 u, melted the middle of the stack at 5000 K, held it at 3200 K for 4.5 ps, cooled it to 1400 K in 9 ps and then to 100 K, and relaxed it. r²SCAN at 500 eV (PAW, Γ point, dipole correction) then relaxed it for up to 12 steps, towards 0.12 eV/Å. Atoms tagged 0 stayed where the potentials put them, and those tagged 2 moved as one body. The undoped stacks' and crystalline oxides' values were calculated beforehand in the DFT code, with the same PAW files. A threshold shift is the vacuum step of a blank, which is the same stack with a layer of HfO₂, less this stack's.", "check_against_measurements": "This method missed its check: for six elements, differences between mean shifts were 0.32 V off, where 0.25 was allowed and predicting no change gives 0.44. That supports a large change's direction, and not its size. The other quantities are unchecked. No measured shift was compared for Ca. No measured shift was compared for Sn.", "limits": "There is no silicon channel, gate metal or fixed charge, and the layer was put at the interface by hand. The potentials have no explicit long-range electrostatics. PET-MAD's energies favour large dipoles more than r²SCAN's do, so it probably exaggerates differences between layers. The slab's free faces can set its gap. The melt's height is fixed by an assumed volume for each oxide, which the added thickness mostly repeats.", "note": "This is one small glass. Its step scatters from glass to glass by 0.6 to 1.2 V, depending on the layer, so only the mean of many is a prediction. A state's shares are as the DFT code divides it among the atoms, and another division would give other shares.", "zero_of_the_shifts": "The blank only adds HfO₂ to HfO₂, which should shift nothing, yet its vacuum step lies 0.26 ± 0.05 V from that of the stack with no layer, for an unknown cause. So the zero of these shifts is unsure by about that much, and those from the blank were mostly more negative than the measured ones.", "threshold_shift_of_all_cells_V": {"mean": -0.666, "standard_error": 0.08, "cells": 123, "mean_from_the_stack_with_no_layer": -0.394}, "r2SCAN": {"vacuum_step_hafnia_less_silica_eV": -1.791, "slab_gap_eV": 3.487, "highest_filled_state_shares": {"O": 0.95, "Si": 0.04, "Hf": 0.0, "Ca": 0.02, "Sn": 0.0}, "lowest_empty_state_shares": {"O": 0.52, "Si": 0.02, "Hf": 0.24, "Ca": 0.01, "Sn": 0.21}, "threshold_shift_V": 0.089, "largest_force_left_eV_per_angstrom": 0.726, "dopants": {"Ca": {"effective_coordination_number": 4.76, "oxygen_bond_angstrom": 2.368, "share_of_its_oxygens_on_Si": 0.58, "share_of_its_oxygens_on_Hf": 0.5}, "Sn": {"effective_coordination_number": 4.57, "oxygen_bond_angstrom": 2.002, "share_of_its_oxygens_on_Si": 0.5, "share_of_its_oxygens_on_Hf": 0.5}}, "Si_O_Si_bridges": 39, "oxygens_on_one_Si": 18, "O_O_bonds": 0}, "structure_from_the_learned_potentials": {"cell_angstrom": [10.5, 10.5, 29.0], "elements": "O O O O O Si Si Si Si O Si Si O O O O O O O O Si Si O O Si Si O O O O Si O O Si Si O O Si O O Si Si Si Si O Si O O O O O O Si Si O O O Si O O O O O Si O O O O O Si O O Hf O Hf Hf Hf Hf O O O O O O O O O O O Hf O O O O O O O O O O O O O O Hf Hf Hf O O O O O Hf Hf Hf O O O O O Hf Hf Hf Hf Hf Hf O Hf O Hf Hf O O O O O Hf Hf O O Hf O O O O O O Ca Ca Ca Ca O Sn O Ca O Ca O O O Sn O", "tags": "011010011110010011100101011000111100001111111011100001110000000000111001221111211121211221222121121212211212212121211212122122221122111121222112111111111111111111", "positions_angstrom": [[1.5, 6.109, 8.783], [9.75, 1.587, 12.816], [9.143, 4.219, 12.501], [9.453, 1.032, 5.456], [9.636, 6.971, 15.116], [4.208, 8.184, 6.461], [9.647, 2.476, 6.251], [8.587, 2.761, 13.128], [2.756, 6.312, 13.63], [3.847, 9.394, 10.893], [7.133, 4.237, 9.703], [3.072, 6.487, 8.65], [7.533, 4.379, 8.152], [9.87, 5.698, 10.204], [8.498, 3.562, 5.838], [2.8, 2.696, 7.775], [2.262, 1.353, 10.08], [0.098, 1.806, 16.742], [5.49, 7.788, 12.094], [9.347, 2.106, 7.814], [7.524, 4.675, 6.566], [9.716, 4.238, 10.888], [7.769, 8.031, 7.895], [7.36, 2.234, 12.25], [6.704, 9.218, 7.925], [0.131, 6.879, 9.234], [7.463, 7.947, 13.708], [3.265, 4.152, 5.691], [8.193, 6.123, 6.182], [9.105, 8.671, 5.655], [1.031, 2.659, 15.68], [4.932, 2.897, 12.816], [9.372, 0.573, 9.952], [5.916, 2.365, 11.591], [9.963, 10.041, 5.968], [0.976, 9.902, 5.448], [5.645, 8.907, 6.74], [2.952, 1.328, 8.64], [5.376, 0.852, 11.273], [0.531, 3.32, 10.855], [5.964, 8.505, 13.596], [4.055, 7.818, 11.331], [0.353, 0.605, 13.635], [5.071, 4.101, 14.045], [10.398, 3.846, 15.349], [2.338, 2.895, 6.219], [6.417, 4.964, 13.951], [3.726, 6.788, 10.145], [6.834, 5.621, 10.367], [3.351, 7.867, 7.814], [0.69, 3.065, 6.086], [9.98, 10.101, 7.59], [4.397, 5.188, 6.329], [4.96, 10.308, 10.084], [5.977, 9.252, 9.411], [5.096, 7.677, 14.73], [5.934, 4.643, 6.126], [2.359, 10.478, 6.063], [3.961, 5.355, 7.897], [3.424, 9.337, 5.641], [2.252, 0.192, 7.695], [2.692, 1.472, 5.468], [4.458, 0.77, 8.904], [8.807, 7.499, 6.788], [10.143, 7.243, 7.651], [4.354, 6.725, 5.714], [0.276, 8.065, 10.282], [8.502, 3.462, 10.188], [5.948, 3.165, 10.191], [9.003, 0.622, 8.371], [7.481, 0.161, 7.942], [2.966, 7.567, 12.55], [3.952, 5.061, 23.123], [5.102, 3.31, 23.548], [5.572, 8.641, 18.947], [7.242, 5.082, 19.008], [0.578, 5.772, 15.336], [8.805, 8.134, 19.513], [10.352, 3.319, 23.552], [1.551, 0.114, 19.842], [6.586, 6.878, 19.89], [9.114, 6.151, 19.355], [2.66, 3.317, 23.499], [1.181, 0.143, 12.27], [5.422, 5.061, 21.734], [9.355, 0.617, 19.236], [7.743, 4.849, 17.062], [5.421, 8.563, 21.732], [10.348, 10.318, 23.547], [3.659, 8.626, 15.921], [7.907, 10.317, 23.497], [7.949, 8.566, 21.54], [5.423, 1.564, 21.729], [1.06, 3.36, 19.976], [2.657, 10.314, 23.494], [2.529, 4.818, 18.257], [2.352, 1.934, 18.088], [2.701, 1.569, 21.539], [3.454, 10.315, 15.112], [2.699, 8.568, 21.535], [6.606, 10.285, 19.872], [5.099, 10.313, 23.544], [5.097, 6.811, 23.547], [0.031, 8.613, 18.803], [3.884, 3.397, 17.369], [1.287, 10.319, 22.021], [3.556, 1.338, 19.532], [7.95, 5.065, 21.542], [10.348, 6.816, 23.548], [3.988, 9.858, 19.44], [7.905, 6.82, 23.498], [0.463, 6.048, 17.263], [6.541, 3.313, 22.022], [8.707, 3.151, 16.573], [1.291, 3.32, 22.024], [7.645, 8.374, 18.007], [2.158, 8.734, 17.268], [7.952, 1.569, 21.541], [5.21, 9.122, 17.077], [7.909, 3.317, 23.499], [3.735, 5.34, 19.649], [3.95, 8.562, 23.12], [9.2, 8.566, 23.125], [0.435, 5.165, 18.99], [6.537, 6.813, 22.023], [9.203, 5.066, 23.126], [2.656, 6.818, 23.49], [3.955, 1.563, 23.123], [1.516, 6.693, 19.941], [0.442, 1.788, 18.862], [6.538, 10.314, 22.022], [0.172, 8.568, 21.735], [5.284, 4.957, 18.282], [6.954, 3.253, 19.845], [7.546, 1.699, 17.275], [3.973, 7.353, 19.16], [9.204, 1.568, 23.126], [2.167, 8.632, 19.238], [0.173, 1.572, 21.736], [2.701, 5.063, 21.537], [1.286, 6.817, 22.019], [3.816, 5.112, 13.629], [9.627, 3.508, 18.424], [0.171, 5.067, 21.733], [5.71, 10.076, 13.718], [4.019, 3.302, 19.781], [10.438, 9.794, 14.397], [3.724, 0.54, 13.075], [7.255, 6.628, 15.561], [10.401, 8.747, 16.512], [7.366, 6.177, 12.31], [8.191, 2.677, 14.665], [0.441, 1.361, 10.803], [4.913, 3.317, 15.476], [0.476, 8.14, 12.468], [1.228, 5.881, 13.297], [5.693, 0.786, 15.988], [2.468, 6.943, 15.133], [1.299, 1.687, 14.397], [2.333, 3.509, 15.975], [7.582, 1.43, 19.276], [4.85, 1.702, 17.898]]}, "structure_after_r2SCAN": {"cell_angstrom": [10.5, 10.5, 29.0], "elements": "O O O O O Si Si Si Si O Si Si O O O O O O O O Si Si O O Si Si O O O O Si O O Si Si O O Si O O Si Si Si Si O Si O O O O O O Si Si O O O Si O O O O O Si O O O O O Si O O Hf O Hf Hf Hf Hf O O O O O O O O O O O Hf O O O O O O O O O O O O O O Hf Hf Hf O O O O O Hf Hf Hf O O O O O Hf Hf Hf Hf Hf Hf O Hf O Hf Hf O O O O O Hf Hf O O Hf O O O O O O Ca Ca Ca Ca O Sn O Ca O Ca O O O Sn O", "tags": "011010011110010011100101011000111100001111111011100001110000000000111001221111211121211221222121121212211212212121211212122122221122111121222112111111111111111111", "positions_angstrom": [[1.5, 6.109, 8.783], [9.809, 1.732, 12.77], [9.073, 4.244, 12.427], [9.453, 1.032, 5.456], [9.88, 7.052, 14.22], [4.208, 8.184, 6.461], [9.647, 2.476, 6.251], [8.532, 2.763, 13.002], [2.784, 6.093, 13.34], [3.771, 9.359, 10.786], [7.195, 4.175, 9.715], [3.072, 6.487, 8.65], [7.533, 4.379, 8.152], [9.848, 5.764, 10.188], [8.498, 3.562, 5.838], [2.8, 2.696, 7.775], [2.259, 1.372, 10.088], [-0.15, 1.971, 16.498], [5.477, 7.903, 12.037], [9.347, 2.106, 7.814], [7.524, 4.675, 6.566], [9.736, 4.298, 10.857], [7.769, 8.031, 7.895], [7.474, 2.074, 12.011], [6.704, 9.218, 7.925], [0.148, 6.915, 9.233], [7.279, 8.13, 13.849], [3.265, 4.152, 5.691], [8.193, 6.123, 6.182], [9.105, 8.671, 5.655], [0.858, 2.738, 15.44], [5.11, 2.863, 12.715], [9.36, 0.574, 9.946], [5.989, 2.263, 11.471], [9.963, 10.041, 5.968], [0.976, 9.902, 5.448], [5.645, 8.907, 6.74], [2.952, 1.328, 8.64], [5.375, 0.759, 11.249], [0.586, 3.413, 10.824], [5.766, 8.561, 13.58], [4.054, 7.793, 11.252], [0.301, 0.621, 13.547], [5.188, 4.133, 13.827], [10.162, 3.802, 14.934], [2.338, 2.895, 6.219], [6.511, 5.033, 13.868], [3.837, 6.742, 10.075], [6.915, 5.466, 10.562], [3.351, 7.867, 7.814], [0.69, 3.065, 6.086], [9.98, 10.101, 7.59], [4.397, 5.188, 6.329], [4.939, 10.258, 10.043], [5.974, 9.216, 9.398], [4.899, 7.585, 14.592], [5.934, 4.643, 6.126], [2.359, 10.478, 6.063], [3.961, 5.355, 7.897], [3.424, 9.337, 5.641], [2.252, 0.192, 7.695], [2.692, 1.472, 5.468], [4.458, 0.77, 8.904], [8.807, 7.499, 6.788], [10.143, 7.243, 7.651], [4.354, 6.725, 5.714], [0.332, 8.111, 10.257], [8.618, 3.433, 10.101], [6.023, 3.042, 10.06], [9.003, 0.622, 8.371], [7.481, 0.161, 7.942], [2.928, 7.413, 12.368], [3.669, 5.262, 22.72], [4.819, 3.511, 23.144], [5.235, 8.866, 18.475], [6.983, 5.297, 18.712], [0.523, 5.675, 14.859], [8.476, 8.388, 19.064], [10.069, 3.52, 23.148], [1.265, 0.284, 19.456], [6.314, 7.124, 19.493], [8.849, 6.388, 19.0], [2.377, 3.518, 23.095], [1.079, 0.181, 12.153], [5.14, 5.262, 21.33], [9.087, 0.745, 18.939], [7.523, 4.989, 16.809], [5.139, 8.764, 21.328], [10.066, 10.519, 23.143], [3.306, 8.548, 15.485], [7.624, 10.518, 23.094], [7.666, 8.767, 21.136], [5.14, 1.765, 21.325], [0.831, 3.566, 19.584], [2.374, 10.515, 23.091], [2.227, 5.068, 17.838], [2.089, 2.1, 17.707], [2.418, 1.77, 21.136], [2.469, 9.556, 14.106], [2.417, 8.769, 21.131], [6.379, 10.432, 19.444], [4.816, 10.514, 23.141], [4.814, 7.012, 23.143], [-0.267, 8.753, 18.384], [3.684, 3.603, 17.036], [1.005, 10.52, 21.618], [3.296, 1.535, 19.138], [7.668, 5.266, 21.139], [10.065, 7.016, 23.144], [3.703, 10.059, 19.061], [7.622, 7.02, 23.094], [-0.008, 6.111, 16.757], [6.258, 3.514, 21.618], [8.504, 3.33, 16.27], [1.008, 3.52, 21.62], [7.371, 8.44, 17.473], [1.866, 8.765, 16.868], [7.669, 1.77, 21.137], [4.803, 9.413, 16.647], [7.626, 3.518, 23.095], [3.405, 5.582, 19.244], [3.667, 8.763, 22.717], [8.917, 8.767, 22.722], [0.129, 5.355, 18.561], [6.254, 7.014, 21.619], [8.92, 5.266, 22.723], [2.373, 7.019, 23.087], [3.672, 1.764, 22.719], [1.25, 6.873, 19.526], [0.176, 1.938, 18.564], [6.256, 10.515, 21.618], [-0.111, 8.769, 21.332], [5.022, 5.219, 17.901], [6.646, 3.442, 19.481], [7.355, 1.888, 16.994], [3.691, 7.563, 18.715], [8.921, 1.769, 22.723], [1.858, 8.809, 18.826], [-0.11, 1.773, 21.332], [2.418, 5.264, 21.134], [1.003, 7.018, 21.615], [3.983, 5.073, 13.247], [9.35, 3.659, 18.16], [-0.112, 5.268, 21.33], [5.28, 10.087, 13.805], [3.738, 3.534, 19.319], [10.111, 9.92, 14.25], [3.424, 0.475, 12.738], [6.778, 6.738, 15.557], [10.093, 8.57, 16.058], [7.634, 6.347, 12.361], [7.892, 2.599, 14.462], [0.39, 1.472, 10.741], [4.827, 3.433, 15.269], [0.645, 8.306, 12.456], [1.357, 5.469, 12.969], [5.685, 1.031, 15.676], [2.425, 6.67, 14.87], [1.324, 1.628, 14.339], [2.08, 3.744, 15.642], [7.353, 1.63, 18.965], [4.603, 1.865, 17.54]]}, "run_times": ["melt and quench of 2 cells with the learned potential PET-MAD, 64 runs (162 atoms): 1,901 to 6,134 s each on 4 vCPUs (AMD EPYC, Intel Xeon).", "r²SCAN relaxation, 128 runs (162 atoms): 123 to 1,045 s each on 16 vCPUs (AMD EPYC, Intel Xeon).", "HSE06 single point, 4 runs (162 atoms): 644 to 1,051 s each on 16 vCPUs (Intel Xeon)."]}